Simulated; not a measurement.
{"material": "amorphous SiO₂/largely crystalline HfO₂ with an oxide layer of 50% Eu and 50% Lu, at 10.9×10¹⁴ cations/cm²", "family": "thinner and thicker dipole layers between amorphous silica and largely crystalline hafnia", "design": {"dopant": "Eu", "codopant": "Lu", "share": 50, "cations": 12}, "added_cations_1e14_per_cm2": {"Eu": 5.44, "Lu": 5.44}, "method": "Learned potentials made this structure. NEP89 quenched the two films, and PET-MAD relaxed them, and then, with every mass set to 25 u, melted the middle of the stack at 5000 K, held it at 3200 K for 4.5 ps, cooled it to 1400 K in 9 ps and then to 100 K, and relaxed it. r²SCAN in VASP at 420 eV (PAW, Γ point, dipole correction) then relaxed it for up to 12 steps, towards 0.12 eV/Å. Atoms tagged 0 stayed where the potentials put them, and those tagged 2 moved as one body. A threshold shift is the vacuum step of a blank, which is the same stack with a layer of HfO₂, less this stack's. The learned potential is poor for open 4f shells, so it melted Y in place of Eu, and only the DFT relaxation tells the two apart. There Eu is trivalent, with its 4f electrons held in the core, so their levels are left out of the gap. Our DFT code has no PAW file of Eu, Gd or Yb with 4f in the core, so VASP calculated these cells. The undoped ones are our DFT code's. The blank's layer has as many cations as this one. What HSE06 adds to the blank is taken from a blank with eight. No cell was tested for whether bonds still join the silica to the hafnia.", "check_against_measurements": "At this dose the method failed its check. With La, Al and Y, mean shifts from the blank were 0.37 V off, where predicting no shift gives 0.29, though the three came out in the measured order. From the stack with no layer, which wasn't the check's zero, they were 0.20 V off. The measured values were interpolated or scaled from other doses, and the other elements and quantities are unchecked at this one. No measured shift was compared for Eu. No measured shift was compared for Lu.", "limits": "There is no silicon channel, gate metal or fixed charge, and the layer was put at the interface by hand. The potentials have no explicit long-range electrostatics. PET-MAD's energies favour large dipoles more than r²SCAN's do, so it probably exaggerates differences between layers. The slab's free faces can set its gap. The melt's height is fixed by an assumed volume for each oxide, which the added thickness mostly repeats.", "note": "This is one small glass. Its step scatters from glass to glass by 0.6 to 1.2 V, depending on the layer, so only the mean of many is a prediction. A state's shares are of its weight inside VASP's PAW spheres, and another division would give other shares.", "zero_of_the_shifts": "The blank only adds HfO₂ to HfO₂, which should shift nothing, yet its vacuum step lies 0.41 ± 0.05 V from that of the stack with no layer, for an unknown cause. So the zero of these shifts is unsure by about that much, and those from the blank were mostly more negative than the measured ones.", "threshold_shift_of_all_cells_V": {"mean": -0.545, "standard_error": 0.083, "cells": 128, "mean_from_the_stack_with_no_layer": -0.135}, "r2SCAN": {"vacuum_step_hafnia_less_silica_eV": -1.038, "slab_gap_eV": 3.71, "highest_filled_state_shares": {"Si": 0.0, "O": 0.85, "Hf": 0.04, "Eu": 0.02, "Lu": 0.09}, "lowest_empty_state_shares": {"Si": 0.0, "O": 0.16, "Hf": 0.84, "Eu": 0.0, "Lu": 0.0}, "threshold_shift_V": -0.759, "largest_force_left_eV_per_angstrom": 0.18, "dopants": {"Eu": {"effective_coordination_number": 5.29, "oxygen_bond_angstrom": 2.318, "share_of_its_oxygens_on_Si": 0.52, "share_of_its_oxygens_on_Hf": 0.48}, "Lu": {"effective_coordination_number": 5.11, "oxygen_bond_angstrom": 2.194, "share_of_its_oxygens_on_Si": 0.34, "share_of_its_oxygens_on_Hf": 0.72}}, "Si_O_Si_bridges": 38, "oxygens_on_one_Si": 20, "O_O_bonds": 0}, "structure_from_the_learned_potentials": {"cell_angstrom": [10.5, 10.5, 31.0], "elements": "Si O Si O O O O Si Si Si O Si Si O O O O O Si O O O Si Si O O Si O O Si Si O Si O O O O O Si O O Si O O O O O Si Si O O O O Si Si O O O O O O Si Si O O O O Si O Si O O O Hf Hf O Hf Hf O Hf Hf O O O O O O O O O Hf Hf Hf O O O O O O O Hf Hf Hf Hf O O O O Hf O O O Hf O O Hf O O O O O Hf O O O O O Hf O O O O Hf O Hf Hf Hf Hf O O O O O Hf O O Eu Lu O Eu O Lu O O O O Lu Eu Eu Lu O Lu Eu O O O Lu O O O O Eu O O", "tags": "111110010000110110011101010101100001001110000101001011000001110010111011222111211211211111222111121211121212111112122212112122121112111112111221111111111111111111111111111111", "positions_angstrom": [[6.83, 6.866, 9.864], [10.213, 2.444, 10.531], [2.047, 7.121, 11.383], [2.415, 7.833, 19.133], [5.846, 10.312, 12.085], [4.228, 0.771, 6.093], [3.615, 0.023, 8.448], [9.952, 6.409, 10.175], [8.544, 1.323, 6.209], [1.654, 8.799, 6.714], [7.317, 7.693, 6.191], [6.32, 3.353, 6.246], [6.414, 7.481, 15.809], [4.486, 3.953, 9.489], [10.498, 6.438, 8.635], [7.486, 8.473, 14.992], [8.364, 6.65, 10.503], [3.289, 8.769, 6.544], [4.272, 9.977, 7.063], [6.498, 8.413, 10.238], [5.297, 6.295, 9.998], [8.17, 1.716, 13.68], [1.027, 1.058, 5.925], [5.71, 2.87, 9.354], [3.034, 5.487, 8.11], [7.126, 6.175, 16.49], [7.544, 6.204, 6.833], [0.475, 7.462, 10.905], [8.376, 9.32, 8.074], [3.956, 3.057, 16.182], [8.381, 8.002, 13.667], [3.107, 3.1, 7.22], [0.102, 6.146, 7.055], [7.594, 2.522, 5.661], [7.888, 10.376, 5.794], [1.78, 3.447, 11.826], [9.104, 5.886, 6.526], [1.35, 9.315, 8.255], [0.766, 3.69, 10.627], [9.979, 10.499, 9.701], [10.322, 5.006, 10.947], [2.081, 4.222, 7.755], [1.308, 1.248, 7.53], [0.946, 4.78, 6.747], [2.177, 1.953, 5.147], [9.415, 1.853, 16.051], [8.712, 1.345, 7.854], [6.995, 9.541, 11.292], [7.343, 9.203, 6.794], [6.665, 4.953, 6.253], [7.017, 3.283, 10.188], [1.139, 9.95, 5.666], [8.012, 8.86, 12.333], [3.962, 5.459, 9.51], [8.544, 0.18, 8.978], [5.803, 9.532, 7.185], [6.145, 2.661, 7.724], [0.892, 7.412, 6.405], [7.179, 6.339, 8.412], [5.09, 1.62, 10.223], [1.392, 3.767, 9.14], [0.249, 0.943, 10.746], [2.012, 0.276, 8.642], [4.918, 3.121, 5.409], [2.838, 5.972, 10.586], [10.025, 1.533, 5.565], [1.846, 0.782, 10.154], [9.053, 2.636, 14.651], [6.025, 3.88, 13.092], [3.613, 2.255, 5.92], [8.234, 6.402, 13.568], [7.58, 0.245, 10.292], [2.014, 9.661, 24.004], [9.02, 7.99, 25.135], [0.281, 5.553, 23.526], [3.616, 8.536, 21.454], [9.011, 2.739, 23.061], [0.251, 4.119, 20.286], [9.03, 4.564, 24.032], [4.01, 7.712, 17.924], [5.432, 7.408, 21.25], [7.271, 6.745, 25.263], [7.857, 3.176, 18.399], [7.538, 1.15, 22.677], [5.518, 1.598, 24.709], [8.047, 7.534, 19.154], [6.018, 9.232, 20.978], [5.38, 2.027, 21.022], [8.434, 10.443, 17.438], [5.892, 4.353, 19.756], [3.761, 0.262, 24.542], [7.262, 0.262, 24.553], [5.518, 7.998, 25.128], [10.274, 0.43, 19.511], [3.814, 3.651, 22.515], [8.386, 4.102, 14.978], [0.865, 0.411, 14.736], [3.773, 9.184, 25.845], [5.397, 3.68, 15.864], [9.021, 1.594, 24.725], [9.192, 0.359, 21.169], [2.244, 10.267, 16.012], [1.24, 9.622, 18.849], [3.781, 5.557, 23.525], [0.354, 6.005, 21.558], [2.02, 1.598, 24.707], [7.221, 6.354, 21.611], [2.009, 7.091, 23.328], [6.531, 4.82, 14.668], [3.735, 1.069, 22.687], [5.13, 0.201, 19.098], [3.772, 5.958, 21.488], [2.043, 2.664, 22.848], [5.531, 4.57, 24.022], [0.409, 8.37, 20.478], [0.26, 0.26, 24.552], [5.511, 7.09, 23.322], [3.77, 6.743, 25.266], [1.886, 5.265, 19.547], [0.266, 9.18, 25.853], [5.293, 6.978, 19.266], [7.138, 2.833, 20.263], [7.26, 9.183, 25.853], [9.165, 2.655, 20.928], [2.03, 4.568, 24.023], [0.271, 6.739, 25.272], [7.219, 3.661, 22.371], [7.286, 5.554, 23.524], [0.279, 3.666, 22.538], [2.62, 0.147, 20.027], [2.027, 2.916, 20.813], [5.519, 9.663, 23.993], [9.252, 1.744, 18.122], [3.255, 9.559, 17.601], [2.023, 7.221, 20.986], [9.065, 7.22, 20.874], [5.5, 2.658, 22.985], [2.017, 7.993, 25.133], [0.598, 9.196, 16.909], [9.882, 8.473, 14.065], [0.085, 1.081, 22.651], [9.023, 7.087, 23.327], [9.014, 9.657, 24.007], [4.392, 10.436, 20.968], [1.757, 6.647, 12.928], [8.504, 9.102, 21.221], [7.019, 9.505, 18.848], [3.451, 1.218, 18.346], [0.965, 5.779, 15.478], [10.252, 5.412, 13.804], [0.271, 0.505, 12.241], [9.538, 10.047, 15.697], [2.635, 8.635, 14.864], [2.766, 3.727, 15.286], [5.384, 6.692, 14.763], [0.172, 3.353, 18.418], [2.921, 6.561, 14.804], [1.637, 4.677, 17.244], [1.865, 2.228, 13.592], [3.74, 4.178, 20.18], [3.3, 6.233, 16.89], [3.926, 0.034, 11.161], [1.337, 9.323, 13.122], [2.764, 8.577, 11.414], [3.544, 3.366, 17.814], [5.737, 8.414, 16.939], [7.312, 5.57, 18.596], [7.774, 0.933, 19.76], [10.43, 3.209, 13.955], [9.111, 5.283, 19.854], [2.976, 0.524, 12.885], [6.729, 2.174, 12.011], [3.723, 1.421, 16.068], [1.498, 0.904, 17.623]]}, "structure_after_r2SCAN": {"cell_angstrom": [10.5, 10.5, 31.0], "elements": "Si O Si O O O O Si Si Si O Si Si O O O O O Si O O O Si Si O O Si O O Si Si O Si O O O O O Si O O Si O O O O O Si Si O O O O Si Si O O O O O O Si Si O O O O Si O Si O O O Hf Hf O Hf Hf O Hf Hf O O O O O O O O O Hf Hf Hf O O O O O O O Hf Hf Hf Hf O O O O Hf O O O Hf O O Hf O O O O O Hf O O O O O Hf O O O O Hf O Hf Hf Hf Hf O O O O O Hf O O Eu Lu O Eu O Lu O O O O Lu Eu Eu Lu O Lu Eu O O O Lu O O O O Eu O O", "tags": "111110010000110110011101010101100001001110000101001011000001110010111011222111211211211111222111121211121212111112122212112122121112111112111221111111111111111111111111111111", "positions_angstrom": [[6.846, 6.878, 9.866], [10.244, 2.467, 10.563], [2.11, 7.191, 11.356], [2.511, 8.001, 19.144], [5.841, 10.343, 12.078], [4.228, 0.771, 6.093], [3.615, 0.023, 8.448], [9.975, 6.43, 10.178], [8.544, 1.323, 6.209], [1.654, 8.799, 6.714], [7.317, 7.693, 6.191], [6.32, 3.353, 6.246], [6.459, 7.608, 15.814], [4.504, 3.973, 9.48], [10.498, 6.438, 8.635], [7.504, 8.612, 14.995], [8.386, 6.673, 10.496], [3.289, 8.769, 6.544], [4.272, 9.977, 7.063], [6.521, 8.423, 10.259], [5.303, 6.322, 9.983], [8.274, 1.813, 13.754], [1.027, 1.058, 5.925], [5.731, 2.896, 9.348], [3.034, 5.487, 8.11], [7.188, 6.313, 16.506], [7.544, 6.204, 6.833], [0.508, 7.472, 10.922], [8.376, 9.32, 8.074], [4.082, 3.226, 16.216], [8.41, 8.123, 13.699], [3.107, 3.1, 7.22], [0.102, 6.146, 7.055], [7.594, 2.522, 5.661], [7.888, 10.376, 5.794], [1.841, 3.524, 11.816], [9.104, 5.886, 6.526], [1.35, 9.315, 8.255], [0.793, 3.714, 10.636], [9.984, 10.524, 9.694], [10.343, 5.029, 10.948], [2.081, 4.222, 7.755], [1.308, 1.248, 7.53], [0.946, 4.78, 6.747], [2.177, 1.953, 5.147], [9.527, 1.999, 16.112], [8.712, 1.345, 7.854], [6.998, 9.573, 11.297], [7.343, 9.203, 6.794], [6.665, 4.953, 6.253], [7.035, 3.34, 10.17], [1.139, 9.95, 5.666], [8.044, 8.94, 12.34], [3.971, 5.475, 9.503], [8.544, 0.18, 8.978], [5.803, 9.532, 7.185], [6.145, 2.661, 7.724], [0.892, 7.412, 6.405], [7.179, 6.339, 8.412], [5.112, 1.638, 10.189], [1.4, 3.773, 9.141], [0.257, 0.953, 10.758], [2.012, 0.276, 8.642], [4.918, 3.121, 5.409], [2.85, 6.003, 10.57], [10.025, 1.533, 5.565], [1.848, 0.794, 10.152], [9.153, 2.758, 14.705], [6.125, 4.026, 13.106], [3.613, 2.255, 5.92], [8.248, 6.517, 13.604], [7.579, 0.261, 10.281], [2.104, 9.815, 24.014], [9.11, 8.143, 25.144], [0.371, 5.707, 23.536], [3.7, 8.669, 21.443], [9.103, 2.895, 23.089], [0.348, 4.251, 20.355], [9.12, 4.717, 24.042], [4.12, 7.899, 17.962], [5.52, 7.573, 21.283], [7.361, 6.898, 25.272], [7.985, 3.35, 18.429], [7.616, 1.306, 22.702], [5.609, 1.751, 24.718], [8.218, 7.598, 19.127], [6.097, 9.402, 21.101], [5.454, 2.252, 21.018], [8.586, 10.581, 17.481], [6.0, 4.544, 19.773], [3.852, 0.416, 24.551], [7.353, 0.415, 24.563], [5.608, 8.152, 25.138], [10.364, 0.573, 19.569], [3.906, 3.803, 22.558], [8.466, 4.224, 14.994], [0.96, 0.52, 14.772], [3.863, 9.338, 25.854], [5.546, 3.791, 15.885], [9.111, 1.747, 24.734], [9.25, 0.52, 21.2], [2.326, 10.372, 16.054], [1.327, 9.787, 18.9], [3.871, 5.71, 23.534], [0.449, 6.142, 21.578], [2.11, 1.751, 24.716], [7.317, 6.532, 21.637], [2.1, 7.245, 23.338], [6.635, 4.963, 14.677], [3.852, 1.221, 22.71], [5.208, 0.33, 19.154], [3.896, 6.096, 21.502], [2.138, 2.828, 22.885], [5.621, 4.724, 24.031], [0.508, 8.476, 20.487], [0.35, 0.413, 24.561], [5.601, 7.244, 23.332], [3.861, 6.896, 25.275], [2.014, 5.416, 19.635], [0.356, 9.333, 25.863], [5.442, 7.224, 19.288], [7.24, 3.03, 20.283], [7.35, 9.336, 25.863], [9.265, 2.805, 20.981], [2.12, 4.721, 24.033], [0.361, 6.893, 25.281], [7.314, 3.815, 22.402], [7.376, 5.708, 23.534], [0.372, 3.809, 22.592], [2.715, 0.3, 20.039], [2.134, 3.078, 20.868], [5.61, 9.816, 24.002], [9.362, 1.893, 18.171], [3.376, 9.739, 17.626], [2.122, 7.336, 20.969], [9.174, 7.345, 20.874], [5.594, 2.816, 23.003], [2.107, 8.147, 25.143], [0.704, 9.341, 16.948], [9.91, 8.574, 14.123], [0.152, 1.22, 22.679], [9.114, 7.24, 23.336], [9.104, 9.811, 24.017], [4.463, 10.569, 21.006], [1.897, 6.787, 12.936], [8.595, 9.247, 21.101], [7.147, 9.614, 18.912], [3.56, 1.337, 18.355], [1.083, 5.962, 15.496], [10.337, 5.558, 13.802], [0.233, 0.507, 12.247], [9.652, 10.183, 15.748], [2.739, 8.74, 14.931], [2.935, 3.974, 15.318], [5.448, 6.799, 14.763], [0.265, 3.48, 18.51], [3.037, 6.679, 14.857], [1.734, 4.854, 17.314], [2.02, 2.368, 13.671], [3.88, 4.298, 20.251], [3.44, 6.416, 16.927], [3.959, 0.085, 11.115], [1.418, 9.382, 13.138], [2.821, 8.648, 11.303], [3.676, 3.493, 17.848], [5.793, 8.564, 16.924], [7.43, 5.702, 18.608], [7.872, 1.133, 19.792], [10.529, 3.325, 14.005], [9.182, 5.376, 19.938], [3.029, 0.602, 12.821], [6.811, 2.243, 12.061], [3.767, 1.601, 16.047], [1.598, 1.038, 17.665]]}, "run_times": ["melt and quench of 2 cells with the learned potential PET-MAD, 64 runs (174 atoms): 2,977 to 5,186 s each on 4 vCPUs (AMD EPYC, Intel Xeon).", "r²SCAN relaxation in VASP, 128 runs (174 atoms): 2,202 to 7,858 s each on 16 vCPUs (AMD EPYC, Intel Xeon).", "HSE06 single point in VASP, 4 runs (174 atoms): 1,638 to 2,605 s each on 16 vCPUs (AMD EPYC, Intel Xeon)."]}